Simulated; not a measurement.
{"formula": "Ba6BiAs2Br3", "space_group": "C2/m", "property": "orbital make-up of the electronic states", "method": {"name": "r²SCAN+rVV10, with Löwdin's projections of the states", "program": "our DFT code", "known_error": "In our tests on 61 crystals, our DFT code and VASP agreed within 0.05 eV on a centre and 1 point on a share nine times in ten, but another choice of orbitals often changes a share by 10 to 60% of itself, and typically moves a centre by 0.1 eV, or by 0.3 for an early metal's d and 0.7 for a metal's p."}, "notes": ["Our DFT code projects the states on free atoms' orbitals, made orthogonal by Löwdin's method, and our own script averages over energy, so counts and shares are approximate.", "A shell's centre is the mean energy of the middle 80% of its filled states, over all its element's atoms, and its marks are the means around their 10% and 90% points. Its count includes its share of the bonds, so a formally empty shell has one too.", "Energies are from the valence-band top, and states are counted down to −17 eV. A shell may have gaps between its marks, so its centre is a mean and needn't be a level. Weight in a distant band can pull a mark far out, and the centre too.", "The shares of the highest filled and the lowest empty state are means over any states that are degenerate with them. Those within 0.3 eV can differ, since a flatter band nearby can outweigh that state.", "The rest of the states lies in shells that aren't named, such as most elements' outer s, or in no orbital, as between the atoms. Most metals' empty p shells aren't projected on, so their neighbours' counts and shares take in part of that weight.", "The empty d shell of Ba is projected on for the shares, and not for the counts.", "The d shell of Ba is wide enough to take in part of the neighbours' states, so its weight in the filled states can be too high.", "These states are calculated without spin–orbit coupling, which would split Ba 5p, Bi 6p and Br 4p.", "The remaining notes are on the crystal's structure and ground state.", "Without spin–orbit coupling, the gap in r²SCAN+rVV10 of a compound of Pb, Bi or Po can be far wider than the real one, as it is in PbTe and Bi₂Te₃.", "With spin–orbit coupling a gap in r²SCAN+rVV10 is usually too narrow, so it needn't be nearer the real one than the gap without."], "values": {"filled_shells": {"Ba 5p": {"electrons_per_atom": 6.0, "centre_eV": -13.51, "lower_mark_eV": -13.8, "upper_mark_eV": -13.3}, "Bi 6s": {"electrons_per_atom": 1.8, "centre_eV": -9.15, "lower_mark_eV": -10.2, "upper_mark_eV": -9.1}, "Bi 6p": {"electrons_per_atom": 5.0, "centre_eV": -0.65, "lower_mark_eV": -1.5, "upper_mark_eV": -0.3}, "As 4s": {"electrons_per_atom": 1.8, "centre_eV": -8.83, "lower_mark_eV": -9.9, "upper_mark_eV": -8.8}, "As 4p": {"electrons_per_atom": 5.0, "centre_eV": -0.9, "lower_mark_eV": -1.4, "upper_mark_eV": -0.6}, "Br 4p": {"electrons_per_atom": 5.8, "centre_eV": -4.67, "lower_mark_eV": -4.9, "upper_mark_eV": -4.5}}, "shares_within_0.3_eV_of_the_valence_band_top_percent": {"Bi 6p": 62, "Ba 5d": 32, "As 4p": 2, "Br 4p": 1, "the rest": 3}, "shares_within_0.3_eV_of_the_conduction_band_bottom_percent": {"Ba 5d": 94, "As 4p": 1, "Bi 6p": 1, "Br 4p": 1, "the rest": 4}, "shares_of_the_highest_filled_state_percent": {"Bi 6p": 68, "Ba 5d": 28, "Br 4p": 2, "the rest": 2}, "shares_of_the_lowest_empty_state_percent": {"Ba 5d": 97, "the rest": 3}}, "structure": {"cell": {"a": 20.892, "b": 4.853, "c": 9.573, "beta": 101.84}, "sites": [["Ba", "4i", 0.1663, 0, 0.1083], ["Ba", "4i", 0.1739, 0, 0.5688], ["Ba", "4i", 0.4912, 0, 0.7494], ["Bi", "2a", 0, 0, 0], ["As", "4i", 0.3322, 0, 0.6617], ["Br", "2c", 0, 0, 0.5], ["Br", "4i", 0.3336, 0, 0.1662]], "relaxed_in": "r²SCAN+rVV10", "starting_structure": "a calculated one from the Alexandria database"}, "ground_state": {"method": "r²SCAN+rVV10", "program": "our DFT code", "energy_above_hull_meV_per_atom": 26, "magnetic_order": "none"}, "notes_on_the_results": {"notes": ["The highest energy at which Ba 5p holds most of the states is −13.36 eV, and the next band begins 4.10 eV above that."]}, "run_times": {"this_property": ["Our DFT code, r²SCAN+rVV10 single point with density of states, 2 runs (12 atoms, 108 k-points, 864-point k-mesh for the density of states): 1.7 to 2.0 min each on 16 vCPUs (Intel Xeon).", "Of these, the runs added for the analysis of the shells (methods run: r²SCAN+rVV10) used 33 vCPU-minutes.", "Of these, the runs added for the analysis of the band edges (methods run: r²SCAN+rVV10) used 27 vCPU-minutes.", "A calculation may also rest on runs that weren't added for it."]}}